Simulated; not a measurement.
{"formula": "BaZnGe", "space_group": "P6_3/mmc", "property": "phonon-limited electrical resistivity", "method": {"name": "Harmonic phonons and their coupling to the electrons by linear response in r²SCAN, without spin–orbit coupling, and then the Boltzmann equation, whose result our own script scales to the converged plasma energy", "program": "dft", "known_error": "In our tests it gave 0.35 to 1.6 times the measured resistivities of 37 compounds, and typically 0.85 times."}, "notes": ["The mesh of phonons stands for a supercell 13 Å wide. The electrons' smearing of 0.4 eV, with which the phonons were calculated, can hide a weak charge-density wave. For the sums over the Fermi surface, the phonons and their coupling were interpolated onto a much denser mesh.", "The resistivity that is given without an axis is the inverse of the conductivity's mean over directions, the mean free path is a mean too, and the plasma energy a root mean square.", "In our tests on 20 superconductors, λ in r²SCAN was typically 1.5 times the value inferred from experiment."], "caution": "Some of these results are doubtful; see the notes after them.", "structure": {"cell": {"a": 4.424, "c": 9.782}, "sites": [["Ba", "2a", 0, 0, 0], ["Zn", "2c", "1/3", "2/3", 0.25], ["Ge", "2d", "1/3", "2/3", 0.75]], "relaxed_in": "r²SCAN", "starting_structure": "a measured one from the Crystallography Open Database"}, "values": {"resistivity_300K_microohm_cm": 68, "resistivity_by_axis_300K_microohm_cm": {"a": 53, "c": 160}, "resistivity_rise_300K_percent_per_K": 0.35, "resistivity_77K_microohm_cm": 13, "resistivity_of_8nm_wire_along_best_of_three_axes_300K_microohm_cm": null, "current_weighted_mean_free_path_300K_nm": 11, "drude_lifetime_300K_fs": 21, "electronic_thermal_conductivity_by_wiedemann_franz_300K_W_per_m_K": 11, "plasma_energy_eV": 1.9, "plasma_energy_by_axis_eV": {"a": 2.1, "c": 1.1}, "root_mean_square_fermi_speed_1e6_m_per_s": 0.47, "states_of_both_spins_at_fermi_level_per_eV_per_atom": 0.17, "electron_phonon_coupling_lambda": 0.19, "transport_electron_phonon_coupling": 0.21, "phonon_energy_below_which_half_of_the_transport_coupling_lies_meV": 12, "phonon_energy_below_which_half_of_the_resistivity_at_77K_lies_meV": 10}, "ground_state": {"method": "r²SCAN", "program": "dft", "energy_above_hull_meV_per_atom": 0, "magnetic_order": "none"}, "notes_on_the_results": {"notes": ["In μΩ cm, the resistivity is 1207 times the transport coupling, λ_tr, over the square of the plasma energy in eV, times 0.98 for how fully 300 K excites the phonons, and times 0.96 for the rest: the current favours the states that scatter least, and the bands change within kT of the Fermi level. The rise with temperature and the value at 77 K are by Ziman's formula, which at 77 K lay 10 to 80% above the full Boltzmann equation in our tests.", "A square wire 8 nm wide along the best of three directions at right angles would have 103 μΩ cm, if its walls scatter every electron diffusely. That isn't converged, so it isn't among the values.", "The mean free path isn't scaled to the converged plasma energy, and its convergence with the mesh for the Fermi surface wasn't checked. With an eighth of the points on the mesh for the Fermi surface, the resistivity comes out within 1%, and changes by up to 3% along single directions, and the wire's differs by 26%. The full mesh's density of states is within 3% of the converged one. The phonons' own mesh wasn't refined. At q = (0.5, 0, 0) and q = (0.5, 0, 0.5) in the reciprocal axes of the cell that is given, where a distortion would double the primitive cell, the phonons are merely interpolated, so an instability there could be missed."]}, "run_times": {"this_property": ["r²SCAN single point, 2 runs (6 atoms): 5 s (75 k-points) and 11 s (605 k-points) on 4 vCPUs (AMD EPYC).", "r²SCAN relaxation (6 atoms, 324 k-points, 2 steps): 13 s on 4 vCPUs (AMD EPYC).", "r²SCAN DFPT electron–phonon coupling with its ground state, Boltzmann resistivity and Eliashberg equations (6 atoms, 486 k-points, 18-point q-mesh, 3,888-point fine k- and q-mesh): 30 min on 60 vCPUs (Intel Xeon).", "Together these used 30 vCPU-hours."]}}